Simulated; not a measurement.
{"material": "amorphous Ge₂₂Se₆₂.₄Te₁₅.₆", "family": "chalcogenide glasses", "design": {"Ge": 22, "As": 0, "Sb": 0, "Si": 0, "Ga": 0, "chalcogens": {"Se": 80, "Te": 20}}, "nominal_atomic_percent": {"Ge": 22, "Se": 62.4, "Te": 15.6}, "method": "A learned potential (a NEP fitted to r²SCAN-D3) cooled 16 melts of about 400 atoms from 1400 K at 0.5 K/ps in LAMMPS. The melts were cooled under 0.1 GPa, which was then released. The densities and neighbours are the potential's, at 300 K, over the 16 that stayed amorphous. The mean coordination counts an atom's neighbours, which lie within 1.18 times the sum of the covalent radii. The neighbours are counted in the same way. The rest are means over small cells, which the potential quenched faster. r²SCAN-D3 in the DFT code relaxed the atoms without spin, in a cell whose volume the potential had set, and HSE06 was run on the result. A gap lies between a cell's highest filled and lowest empty levels at Γ. The gap without tail states leaves about four orbitals per hundred atoms out of each band. The formation energy is from the elements' crystals, with no correction. The quench is many orders of magnitude faster than any real melt's, and the glass has no hydrogen or pores, so a deposited film may be denser or lighter. This composition may crystallise or unmix when it is really melted. In tests r²SCAN-D3 lowered the potential's resting cells by 20 to 75 meV/atom, so the potential's structures are approximate.", "check_against_measurements": {"summary": "This method's density was compared with 44 bulk chalcogenide glasses. It was 5% low on average and 12% low at worst, and a change between any two was off by 4.4% (root mean square). Between like glasses of one series it did no better than keeping the volume of an atom constant. The error follows the composition, for a reason that is unchecked. Ge–As–Se glasses with at most 25% Ge and at least 60% Se were 6 to 10% too light and GeS₂ 12%, while selenides with 33 to 40% Ge were within 2%, glasses with Ga within about 3%, and tellurides 0 to 5% too light. The number density is the same quantity over the known mean mass, so it has the same errors. No deposited film was compared, and nor was any gap, formation energy or coordination number.", "properties": {"density": {"bar": "met", "least_change_taken_as_resolved": "13%"}, "number density": {"bar": "met", "least_change_taken_as_resolved": "13%"}}}, "density_g_per_cm3": {"mean": 4.251, "standard_error": 0.013}, "atoms_per_nm3": {"mean": 30.061, "standard_error": 0.089}, "mean_coordination": {"mean": 2.452, "standard_error": 0.002}, "formation_energy_ev_per_atom": {"mean": -0.095, "standard_error": 0.005}, "r2scan_gap_ev": {"mean": 0.944, "standard_error": 0.117}, "r2scan_gap_without_tail_states_ev": {"mean": 1.52, "standard_error": 0.045}, "hse06_gap_ev": {"mean": 1.379, "standard_error": 0.166}, "hse06_gap_without_tail_states_ev": {"mean": 2.052, "standard_error": 0.052}, "each_glass_density_g_per_cm3": [4.243, 4.295, 4.271, 4.261, 4.226, 4.216, 4.267, 4.232, 4.233, 4.221, 4.189, 4.333, 4.225, 4.385, 4.209, 4.21], "neighbours": {"Ge": {"Ge": {"number": 0.001, "distance_angstrom": 2.801}, "Se": {"number": 3.866, "distance_angstrom": 2.39}, "Te": {"number": 0.132, "distance_angstrom": 2.621}}, "Se": {"Ge": {"number": 1.363, "distance_angstrom": 2.39}, "Se": {"number": 0.31, "distance_angstrom": 2.37}, "Te": {"number": 0.331, "distance_angstrom": 2.577}}, "Te": {"Ge": {"number": 0.186, "distance_angstrom": 2.621}, "Se": {"number": 1.324, "distance_angstrom": 2.577}, "Te": {"number": 0.551, "distance_angstrom": 2.792}}}, "small_cells": {"asked": 6, "relaxed": 6, "with_hse06": 6, "whose_relaxation_ended_early": 0, "with_crystalline_order": 0}, "run_times": ["a learned potential's quench at 0.5 K/ps in LAMMPS, 4 melts to a run, 4 runs (399 to 401 atoms): 4,553 to 5,691 s each on 4 vCPUs (AMD EPYC, Intel Xeon).", "a learned potential's quench of 6 small cells in LAMMPS (82 atoms): 196 s on 4 vCPUs (AMD EPYC).", "r²SCAN-D3 relaxation, 6 runs (78 to 82 atoms): 207 to 621 s each on 16 vCPUs (AMD EPYC, Intel Xeon).", "r²SCAN-D3 single point, 6 runs (78 to 82 atoms): 10 to 16 s each on 16 vCPUs (AMD EPYC, Intel Xeon).", "HSE06 single point, 6 runs (78 to 82 atoms): 33 to 109 s each on 16 vCPUs (AMD EPYC, Intel Xeon)."]}